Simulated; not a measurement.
{"material": "amorphous Hf₇₂Zr₁₇Ti₁₁ oxide", "family": "amorphous high-κ oxides", "design": {"base": "Hf", "second": "Zr", "second_percent": 17, "third": "Ti", "third_percent": 11, "fourth": null, "fourth_percent": 0, "nitrogen": 0}, "nominal_atomic_percent": {"Hf": 24.0, "O": 66.67, "Ti": 3.67, "Zr": 5.67}, "method": "One cell of this glass, which learned potentials quenched from the melt and DFT then relaxed. One cell's values scatter about the glass's. Springs kept the hot anions from pairing. So fast a quench leaves more disorder than a real glass has, and the composition may really crystallise or unmix. VASP then calculated the cells in r²SCAN+rVV10 at one k-point, without spin. A cell counts as relaxed if no force is over 0.15 eV/Å. A learned potential proposes how the ions follow a strain or a field, and directions in which it slides are pinned. That can leave one cell's modulus a fifth too high. The moduli are Voigt's averages, an upper bound. Neighbours are counted within 1.32 times the cation's usual distance to its three nearest anions, and their means are over the cations. The mean bond length averages each kind of bond's median. The formation energy is from the elements' crystals and molecules, whose runs had their own cutoff and k-meshes, with no correction. The electrons' responses are plain r²SCAN's. The spectrum is of independent electrons on a finer mesh, with the empty bands raised by HSE06's shift. Tauc's line is fitted where α is 30,000 to 200,000 per cm, and no gap is given where it ends well below the cells' lowest transitions. The index is at 633 nm, from ε∞ in a finite field, with that spectrum's dispersion.", "check_against_measurements": {"summary": "Against measurements on dense films and bulk glasses of oxides and oxynitrides, this method's mean error, and its root-mean-square error in a change, were: density 1% low and 5% (45 cases); Young's modulus 18% low and 21% (29 cases); index 1% high and 3% (34 cases); dielectric constant κ 3% low and 37% (76 cases); Tauc gap 13% low and 23% (31 cases, and 1 with no value). Over amorphous materials of all sorts, they were 1% high and 2% for 50 bond lengths, and 1% high and 13% for 53 coordination numbers. No formation energy or thermal conductivity was compared.", "properties": {"density": {"bar": "met", "least_change_taken_as_resolved": "12%"}, "Young's modulus": {"bar": "missed, with an error in a change of 21% (23% among films), against a bar of 11% and 64% for predicting no change", "least_change_taken_as_resolved": "26%"}, "refractive index": {"bar": "missed, with an error in a change of 4.1% among films, against a bar of 3.5% and 19% for predicting no change", "least_change_taken_as_resolved": "7%"}, "dielectric constant κ": {"bar": "missed, with an error in a change of 37% (45% among films), against a bar of 15% and 90% for predicting no change", "least_change_taken_as_resolved": "57%"}, "Tauc gap": {"bar": "missed, with an error in a change of 23%, against a bar of 9% and 39% for predicting no change", "least_change_taken_as_resolved": "26%"}, "mean bond length": {"bar": "missed, with an error in a change of 2.7% among films, against a bar of 2% and 22% for predicting no change", "least_change_taken_as_resolved": "4%"}, "mean coordination number": {"bar": "missed, with an error in a change of 13% (15% among films), against a bar of 10% and 69% for predicting no change", "least_change_taken_as_resolved": "17%"}}}, "atoms_in_the_cell": {"Hf": 24, "O": 68, "Ti": 4, "Zr": 6}, "density_g_per_cm3": 7.784, "youngs_modulus_gpa": 118.439, "mean_coordination": 6.118, "mean_bond_length_angstrom": 2.087, "formation_energy_ev_per_atom": -3.629, "static_dielectric_constant": 21.082, "refractive_index": 2.104, "tauc_gap_ev": 4.664, "bulk_modulus_gpa": 78.752, "shear_modulus_gpa": 47.401, "electronic_dielectric_constant": 4.282, "hse06_gap_between_levels_at_gamma_ev": 4.64, "failures": [], "structure_from_the_learned_potential": {"cubic_cell_side_angstrom": 10.922, "positions_angstrom": {"Hf": [[1.024, 3.653, 1.895], [6.438, 2.257, 3.531], [9.784, 3.842, 8.442], [7.754, 4.149, 0.36], [7.276, 4.545, 6.057], [1.989, 7.307, 1.967], [1.237, 1.044, 10.642], [9.24, 7.366, 6.459], [1.535, 10.227, 3.166], [9.262, 1.062, 2.059], [2.836, 2.353, 4.833], [1.953, 4.128, 9.317], [9.92, 8.245, 2.812], [5.623, 1.144, 6.504], [2.927, 7.406, 9.069], [4.321, 4.341, 7.232], [4.604, 9.809, 3.746], [4.105, 4.968, 3.836], [3.684, 9.942, 0.478], [10.667, 5.928, 0.018], [0.74, 4.789, 5.593], [9.137, 4.323, 3.278], [7.231, 7.07, 3.581], [7.212, 1.234, 9.906]], "O": [[7.983, 0.244, 0.642], [6.166, 2.859, 10.848], [5.78, 1.466, 8.477], [8.934, 8.58, 4.748], [4.4, 4.692, 1.598], [4.88, 7.888, 8.729], [7.0, 2.425, 5.884], [9.736, 2.274, 3.677], [10.82, 7.642, 1.097], [1.034, 10.822, 6.808], [3.18, 5.578, 8.234], [1.372, 5.505, 1.221], [2.807, 8.038, 0.109], [7.364, 8.21, 10.01], [10.378, 10.383, 2.776], [1.882, 10.738, 1.252], [9.34, 0.336, 5.731], [1.228, 6.21, 9.643], [5.282, 5.146, 5.618], [7.735, 0.582, 3.387], [8.06, 10.804, 8.714], [0.683, 4.267, 7.61], [2.952, 9.4, 4.969], [5.266, 10.263, 1.866], [5.099, 2.107, 2.095], [5.354, 7.847, 0.91], [2.098, 8.32, 7.613], [9.817, 4.474, 1.349], [7.709, 6.374, 5.361], [9.444, 3.967, 5.578], [3.144, 9.054, 2.426], [6.207, 5.436, 10.509], [0.008, 6.546, 5.933], [1.758, 2.045, 8.933], [3.865, 2.299, 6.741], [7.984, 8.551, 2.215], [10.67, 0.216, 9.757], [0.234, 4.554, 3.637], [0.071, 1.873, 1.281], [9.797, 2.088, 7.502], [3.878, 1.203, 10.905], [2.536, 3.421, 3.158], [0.909, 8.3, 3.417], [7.332, 5.662, 1.811], [8.69, 5.426, 7.571], [4.055, 10.687, 7.305], [0.868, 2.498, 5.452], [2.807, 0.669, 3.825], [9.25, 6.419, 3.285], [5.658, 10.29, 10.16], [8.463, 2.844, 9.779], [6.229, 8.785, 4.257], [4.72, 2.996, 4.386], [2.783, 4.492, 5.603], [2.302, 3.173, 0.348], [7.217, 4.134, 4.006], [0.036, 3.947, 10.069], [5.396, 6.422, 3.209], [8.812, 5.57, 10.056], [6.662, 10.307, 6.61], [3.908, 3.373, 9.137], [7.367, 7.744, 7.51], [9.846, 8.883, 7.524], [2.722, 6.298, 3.434], [7.949, 2.825, 1.965], [6.236, 4.724, 7.871], [5.529, 0.494, 4.547], [2.624, 10.503, 9.665]], "Ti": [[5.585, 6.088, 1.243], [2.473, 9.803, 6.701], [10.008, 2.103, 5.564], [4.44, 2.869, 0.665]], "Zr": [[6.362, 9.269, 8.427], [7.752, 10.223, 4.918], [6.819, 9.311, 0.72], [7.194, 6.317, 8.937], [3.64, 1.241, 8.82], [10.053, 10.804, 7.889]]}}, "structure_relaxed_by_dft": {"cubic_cell_side_angstrom": 10.924, "positions_angstrom": {"Hf": [[1.034, 3.666, 1.893], [6.451, 2.263, 3.535], [9.783, 3.842, 8.473], [7.751, 4.148, 0.369], [7.275, 4.551, 6.058], [1.983, 7.303, 1.97], [1.252, 1.045, 10.664], [9.237, 7.364, 6.457], [1.55, 10.217, 3.177], [9.27, 1.062, 2.059], [2.834, 2.351, 4.832], [1.955, 4.13, 9.319], [9.925, 8.253, 2.831], [5.625, 1.151, 6.497], [2.899, 7.411, 9.065], [4.312, 4.343, 7.226], [4.606, 9.82, 3.738], [4.109, 4.962, 3.828], [3.687, 9.919, 0.479], [10.663, 5.931, 0.019], [0.735, 4.779, 5.6], [9.144, 4.333, 3.274], [7.229, 7.066, 3.58], [7.188, 1.238, 9.91]], "O": [[7.988, 0.251, 0.642], [6.164, 2.862, 10.852], [5.772, 1.464, 8.469], [8.939, 8.58, 4.75], [4.413, 4.686, 1.594], [4.861, 7.9, 8.73], [7.01, 2.436, 5.879], [9.714, 2.272, 3.688], [10.826, 7.625, 1.12], [1.039, 10.836, 6.812], [3.189, 5.586, 8.25], [1.381, 5.503, 1.195], [2.8, 8.026, 0.108], [7.358, 8.218, 10.016], [10.389, 10.385, 2.779], [1.908, 10.737, 1.263], [9.325, 0.343, 5.749], [1.218, 6.214, 9.634], [5.284, 5.135, 5.609], [7.749, 0.579, 3.384], [8.062, 10.833, 8.71], [0.68, 4.261, 7.618], [2.94, 9.408, 4.948], [5.27, 10.263, 1.868], [5.111, 2.098, 2.091], [5.347, 7.865, 0.9], [2.08, 8.32, 7.594], [9.821, 4.482, 1.347], [7.702, 6.382, 5.366], [9.454, 3.979, 5.573], [3.15, 9.042, 2.424], [6.215, 5.443, 10.521], [0.003, 6.537, 5.93], [1.755, 2.041, 8.946], [3.868, 2.288, 6.73], [7.99, 8.545, 2.211], [10.682, 0.206, 9.781], [0.239, 4.537, 3.635], [0.086, 1.879, 1.3], [9.806, 2.098, 7.51], [3.867, 1.195, 10.901], [2.548, 3.418, 3.156], [0.913, 8.296, 3.424], [7.333, 5.652, 1.813], [8.692, 5.43, 7.572], [4.057, 10.684, 7.295], [0.861, 2.5, 5.437], [2.83, 0.667, 3.824], [9.249, 6.418, 3.299], [5.677, 10.316, 10.161], [8.461, 2.845, 9.788], [6.227, 8.786, 4.249], [4.728, 2.989, 4.381], [2.784, 4.474, 5.607], [2.322, 3.173, 0.348], [7.222, 4.144, 4.006], [0.046, 3.942, 10.088], [5.393, 6.416, 3.199], [8.818, 5.558, 10.054], [6.662, 10.315, 6.613], [3.903, 3.366, 9.114], [7.372, 7.753, 7.515], [9.842, 8.892, 7.522], [2.711, 6.279, 3.433], [7.958, 2.827, 1.968], [6.225, 4.753, 7.866], [5.56, 0.493, 4.542], [2.631, 10.49, 9.668]], "Ti": [[5.577, 6.102, 1.241], [2.469, 9.806, 6.689], [9.997, 2.108, 5.567], [4.431, 2.854, 0.671]], "Zr": [[6.344, 9.271, 8.419], [7.752, 10.226, 4.918], [6.833, 9.333, 0.724], [7.191, 6.323, 8.939], [3.634, 1.228, 8.809], [10.04, 10.813, 7.911]]}}, "run_times": ["melt and quench on the learned potential PET-MAD-S 1.6 (with VASP's single points, to correct its pressure), 6 runs (99 to 102 atoms): 5,157 to 6,714 s each on 4 vCPUs (AMD EPYC).", "r²SCAN+rVV10 relaxation in VASP, 6 runs (99 to 102 atoms): 468 to 1,798 s each on 16 vCPUs (AMD EPYC).", "r²SCAN response to a field in VASP, 4 runs (99 to 102 atoms): 1,265 to 2,575 s each on 16 vCPUs (AMD EPYC, Intel Xeon).", "r²SCAN+rVV10 force constants in VASP, 4 runs (99 to 102 atoms): 853 to 1,504 s each on 16 vCPUs (AMD EPYC).", "r²SCAN+rVV10 elastic constants in VASP, 6 runs (99 to 102 atoms): 1,027 to 1,794 s each on 16 vCPUs (AMD EPYC, Intel Xeon).", "HSE06 levels in VASP, 4 runs (99 to 102 atoms): 214 to 394 s each on 16 vCPUs (AMD EPYC, Intel Xeon).", "r²SCAN optical spectrum in VASP, 4 runs (99 to 102 atoms): 653 to 1,142 s each on 16 vCPUs (AMD EPYC)."]}